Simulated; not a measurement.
{"formula": "Ag2CdSnSe2S2", "space_group": "Fmm2", "property": "Seebeck coefficient against doping and temperature", "of": {"carriers": "electrons"}, "method": {"name": "Boltzmann equation at a constant relaxation time, on HSE06's bands with spin–orbit coupling, as our own script fitted them to its levels and r²SCAN's", "program": "The DFT code and BoltzTraP2 26.3.1", "known_error": "In our tests on 16 doped crystals with gaps under 1 eV in r²SCAN, it missed 66 measured coefficients by 20 μV/K in the median, and nine in ten by under 70."}, "notes": ["BoltzTraP2 interpolated the bands from 194 k-points that symmetry leaves distinct, and misses further points near the edges by about 1 meV.", "Each mass is that of one parabolic band with as many electrons and the same conductivity or Seebeck coefficient. Those are of the electrons alone, and count the undoped crystal's own among them.", "The values without an axis are for grains of all orientations side by side.", "While one sign of carrier conducts, the coefficient depends on how the relaxation time changes with energy, and not on its length. The second set of values has scattering in proportion to the density of states, which in doped crystals missed measurements by more, nearly always falling short, and sometimes had the wrong sign.", "The highest power factor is sought among the dopings of 10¹⁷ to 10²¹ per cm³ that give the coefficient the carriers' own sign, and leave the Fermi level within 0.5 eV of the gap.", "Doping only moves the Fermi level in the static crystal's bands, which is crude at 10²¹ per cm³. Phonon drag and polarons are left out, and whether the crystal can be so doped or so heated isn't calculated.", "The remaining notes are on the crystal's structure and ground state.", "r²SCAN+rVV10 puts Cu's and Ag's filled d levels too high, so such a compound's gap is typically 0.6 to 1.1 eV too narrow, and can close."], "caution": "Some of these results are doubtful; see the notes after them.", "values": {"net_doping_per_cm3": [1e+18, 1e+19, 1e+20, 1e+21], "seebeck_coefficient_microvolt_per_K": {"300 K": [-237, -85, -24, null], "600 K": [-329, -152, -49, null], "900 K": [-383, -202, -74, null]}, "seebeck_coefficient_with_scattering_by_density_of_states_microvolt_per_K": {"300 K": [-186, -47, -3, null], "600 K": [-269, -97, -8, null], "900 K": [-321, -138, -17, null]}, "seebeck_coefficient_by_axis_microvolt_per_K": {"a": {"300 K": [-236, -84, -24, null], "600 K": [-327, -150, -47, null], "900 K": [-376, -199, -72, null]}, "b": {"300 K": [-238, -86, -25, null], "600 K": [-331, -153, -50, null], "900 K": [-388, -204, -75, null]}, "c": {"300 K": [-236, -86, -25, null], "600 K": [-329, -152, -50, null], "900 K": [-386, -203, -75, null]}}, "conductivity_over_relaxation_time_1e18_per_ohm_m_s": {"300 K": [0.2, 1.8, 12, null], "600 K": [0.18, 1.6, 11, null], "900 K": [0.16, 1.5, 11, null]}, "conductivity_over_relaxation_time_by_axis_1e18_per_ohm_m_s": {"a": {"300 K": [0.2, 1.7, 11, null], "600 K": [0.18, 1.6, 11, null], "900 K": [0.16, 1.5, 10, null]}, "b": {"300 K": [0.21, 1.9, 12, null], "600 K": [0.19, 1.7, 12, null], "900 K": [0.17, 1.6, 12, null]}, "c": {"300 K": [0.19, 1.7, 11, null], "600 K": [0.17, 1.6, 11, null], "900 K": [0.16, 1.5, 11, null]}}, "undoped_seebeck_coefficient_microvolt_per_K": {"600 K": -469, "900 K": -325}, "undoped_seebeck_coefficient_with_scattering_by_density_of_states_microvolt_per_K": {"600 K": -759, "900 K": -499}, "undoped_seebeck_coefficient_by_axis_microvolt_per_K": {"a": {"600 K": -145, "900 K": -98}, "b": {"600 K": -782, "900 K": -520}, "c": {"600 K": -612, "900 K": -430}}, "undoped_conductivity_over_relaxation_time_1e18_per_ohm_m_s": {"600 K": 0.00058, "900 K": 0.022}, "undoped_conductivity_over_relaxation_time_by_axis_1e18_per_ohm_m_s": {"a": {"600 K": 0.00072, "900 K": 0.026}, "b": {"600 K": 0.00051, "900 K": 0.02}, "c": {"600 K": 0.00051, "900 K": 0.019}}, "undoped_carriers_of_each_sign_per_cm3": {"600 K": 2600000000000000.0, "900 K": 1.1e+17}, "fermi_level_above_the_conduction_band_bottom_eV": {"300 K": [0.0, 0.11, 0.43, null], "600 K": [-0.06, 0.09, 0.42, null], "900 K": [-0.15, 0.05, 0.4, null]}, "conductivity_mass_in_electron_masses": {"300 K": [0.14, 0.16, 0.24, null], "600 K": [0.16, 0.17, 0.25, null], "900 K": [0.18, 0.19, 0.26, null]}, "seebeck_mass_in_electron_masses": {"300 K": [0.13, 0.14, 0.17, null], "600 K": [0.14, 0.14, 0.18, null], "900 K": [0.15, 0.15, 0.18, null]}, "highest_power_factor_over_relaxation_time_1e10_W_per_m_K2_s": {"300 K": 1.4, "600 K": 3.8, "900 K": 6.9}, "doping_at_that_power_factor_per_cm3": {"300 K": 4e+18, "600 K": 1e+19, "900 K": 3e+19}, "seebeck_coefficient_at_that_power_factor_microvolt_per_K": {"300 K": -136, "600 K": -135, "900 K": -135}, "gap_of_these_bands_eV": 0.91}, "structure": {"cell": {"a": 8.147, "b": 8.372, "c": 12.096}, "sites": [["Ag", "8b", 0.25, 0.25, 0], ["Cd", "4a", 0, 0, 0.2307], ["Sn", "4a", 0, 0, 0.7364], ["Se", "8c", 0, 0.2445, 0.8604], ["S", "8d", 0.2376, 0, 0.6143]], "relaxed_in": "r²SCAN+rVV10", "starting_structure": "a calculated one from the Open Quantum Materials Database"}, "ground_state": {"method": "r²SCAN+rVV10", "program": "dft", "energy_above_hull_meV_per_atom": 24, "magnetic_order": "none"}, "notes_on_the_results": {"notes": ["The bands are r²SCAN's, corrected by a fit to HSE06's own levels at 41 k-points. Near the edges the fit misses a point that is left out of it by about 3 meV, on average.", "The bands have a gap of 0.91 eV, against a gap of 0.34 eV in r²SCAN with spin–orbit coupling. HSE06 was made self-consistent on a thin k-mesh, which can widen a narrow gap by about 0.05 eV.", "Within 0.3 eV of their bottom, the conduction bands have minima at Γ (one valley).", "The undoped values hang on the gap, and the coefficient above all on the assumption that electrons and holes have the same relaxation time. At 600 K they hold only for a perfect crystal, since a real one's defects can outnumber so few carriers. At 300 K the gap is too wide for the sums to give them.", "A null Seebeck coefficient at one doping is where the Fermi level would lie over 0.5 eV beyond the gap, which wasn't calculated."]}, "run_times": {"this_property": ["r²SCAN single point, 2 runs (8 atoms): 11 s (45 k-points) and 28 s (180 k-points) on 4 vCPUs (AMD EPYC).", "r²SCAN single point with band energies, 3 runs (8 atoms, 128 k-points): from 12 s (bands at 4 k-points) to 45 s (bands at 110 k-points) on 4 vCPUs (AMD EPYC), summing to 77 s.", "r²SCAN+SOC single point with band energies, 6 runs (8 atoms, 96 k-points): from 14 s (bands at 7 k-points) to 38 s (bands at 100 k-points) on 16 vCPUs (AMD EPYC), summing to 2.5 min.", "Gaussian-process model of a hybrid's correction to the bands, 3 runs: 1 s each on 4 vCPUs (AMD EPYC), summing to 3 s.", "HSE06+SOC single point with band energies, 2 runs (8 atoms, 16 k-points, light settings): 3.4 min (bands at 19 k-points) and 3.8 min (bands at 15 k-points) on 16 vCPUs (AMD EPYC).", "BoltzTraP2, band interpolation and Boltzmann transport (8 atoms, 8 bands, 194 irreducible k-points): 9 s on 4 vCPUs (AMD EPYC).", "BoltzTraP2, band interpolation and search for valleys (8 atoms, 8 bands, 194 irreducible k-points): 8 s on 4 vCPUs (AMD EPYC).", "Together these used 2.7 vCPU-hours."]}}